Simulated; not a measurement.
{"formula": "Zn2VO4", "space_group": "Imma", "property": "quasiparticle band gap", "method": {"name": "G₀W₀ from r²SCAN, without phonons or spin–orbit coupling, but for the values that name the coupling", "program": "VASP 6.6.1", "known_error": "In our tests on 16 magnetic insulators of 3d metals, G₀W₀ from r²SCAN missed the measured gap, mostly an optical one, by 0.35 eV on average and by 1.1 at worst, and was usually too narrow."}, "notes": ["The d orbitals of V are filled as in the ground state, but neither r²SCAN nor G₀W₀ has a U.", "Whether the gap is direct is judged in the zone of the magnetic cell, which is twice as large as the crystal's primitive cell and folds its bands.", "VASP gives the quasiparticle levels, in the ground state's magnetic order, and our own scripts extrapolate them in k-points and basis and interpolate them between k-points.", "The remaining notes are on the crystal's structure and ground state.", "r²SCAN+U can choose the wrong magnetic order, or give one to a crystal that really has none.", "A U can give moments to a compound with one d electron that really has none, as it does the metal SrVO₃, and VO₂, whose ions really pair."], "caution": "Some of these results are doubtful; see the notes after them.", "values": {"band_gap_eV": 1.65, "gap_type": "indirect, but nearly direct", "least_direct_gap_eV": 1.66, "numerical_error_eV": 0.19, "band_gap_with_spin_orbit_eV": 1.64, "band_gap_in_r²SCAN_eV": 0.78, "quasiparticle_weight_at_valence_top": 0.68, "quasiparticle_weight_at_conduction_bottom": 0.67}, "structure": {"cell": {"a": 5.929, "b": 5.934, "c": 8.405}, "sites": [["Zn", "4a", 0, 0, 0], ["Zn", "4e", 0, 0.25, 0.6173], ["V", "4c", 0.25, 0.25, 0.25], ["O", "8h", 0, 0.0259, 0.2535], ["O", "8i", 0.2387, 0.25, 0.0271]], "relaxed_in": "r²SCAN+U (U = 1 eV on V)", "starting_structure": "a calculated one from the Materials Project"}, "ground_state": {"method": "r²SCAN+U", "program": "our DFT code", "energy_above_hull_meV_per_atom": 20, "band_gap_eV": 1.31, "magnetic_order": "antiferromagnetic"}, "notes_on_the_results": {"notes": ["Other k-points, in another valley or along a flat band, lie so near an edge in energy that whether the gap is direct is too close to tell.", "By their charge within the atoms' spheres, the states at the top are 68% V d and 18% O p, and those at the bottom 70% V d and 11% O p. In these runs r²SCAN's own gap is 0.78 eV. The electrons' permittivity ε∞, in the RPA on r²SCAN's orbitals, is 5.5 on the finest mesh. The quasiparticles' weights Z are 0.68 at the top and 0.67 at the bottom.", "Convergence: meshes of 3 and 8 k-points, with the screening and the empty bands cut off at 100 eV, put the two edge states 1.72 eV apart. Extrapolating the mesh changes that by 0.00 eV, and extrapolating the basis by −0.07 eV. These steps are numerical, and only their sum is G₀W₀'s gap. The basis's effect was found on a coarse mesh, in the chemical cell with parallel spins, with cutoffs of up to 370 eV, and carried to these states by a fit on their orbitals. The gap's numerical error is about ±0.19 eV, mostly from the basis.", "With spin–orbit coupling and the spins along c, the gap is 1.64 eV. The shifts are those of like states in self-consistent r²SCAN+U, at the edges' k-points and others near them in energy. That run has a U of 4 eV, starts from the collinear filling of the d orbitals, and tries no other."]}, "run_times": {"this_property": ["Our DFT code, r²SCAN+U single point with band energies (28 atoms, 192 k-points, bands at 1 k-point, spin-polarised): 19 s on 16 vCPUs (AMD EPYC)."]}}